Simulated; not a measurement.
{"formula": "WO3", "space_group": "P2_1/c", "property": "band gap", "method": {"name": "HSE06, without phonons or spin–orbit coupling, but for the values that name the coupling", "program": "dft", "known_error": "In our tests on 25 oxides of early transition metals to which it gave 2 to 4 eV, HSE06 missed the measured gap, mostly an edge of absorption, by 0.4 eV on average, and was usually too wide."}, "notes": ["The change that spin–orbit coupling makes to the gap is from HSE06 made self-consistent with it.", "Coordinates of k are in the reciprocal axes of the conventional cell."], "caution": "The crystal's structure or ground state is in some doubt; see the notes after the results.", "structure": {"cell": {"a": 3.879, "b": 7.634, "c": 7.402, "beta": 89.95}, "sites": [["W", "4e", 0.0525, 0.2189, 0.2511], ["O", "4e", -0.0016, 0.2849, 1.0018], ["O", "4e", 0.0054, 0.5094, 0.7144], ["O", "4e", 0.4937, 0.7378, 0.2504]], "relaxed_in": "r²SCAN", "starting_structure": "a calculated one from the Materials Project"}, "values": {"band_gap_eV": 2.87, "gap_type": "indirect", "valence_top_at": "zone-boundary point k = (0.5, 0, 0)", "conduction_bottom_at": "Γ", "least_direct_gap_eV": 2.91, "least_direct_gap_at": "zone-boundary point k = (0.5, 0, 0)", "band_gap_with_spin_orbit_eV": 2.81, "least_direct_gap_with_spin_orbit_eV": 2.89}, "measured": ["Measured on WO3 (phase not stated): band gap 2.7 eV (indirect, approximate).", "Measured on WO3 (monoclinic, P21/c): band gap 2.8 eV.", "Measured on WO3 (phase not stated): band gap 2.8 eV (orthorhombic).", "Measured on WO3 (phase not stated): band gap 2.8 eV (indirect, approximate)."], "ground_state": {"method": "r²SCAN", "program": "dft", "energy_above_hull_meV_per_atom": 5, "band_gap_eV": 1.98, "band_gap_with_spin_orbit_eV": 1.91, "magnetic_order": "none"}, "notes_on_the_results": {"notes": ["The remaining notes are on the crystal's structure and ground state.", "The crystal lies 5 meV per atom above another structure of this formula, a measured one (COD 2106293) in space group P-1."]}, "run_times": {"this_property": ["HSE06 single point (16 atoms, 54 k-points): 47 s on 16 vCPUs (Intel Xeon).", "HSE06 single point with band energies (16 atoms, 20 k-points, bands at 1 k-point): 25 s on 16 vCPUs (AMD EPYC).", "HSE06+SOC single point with band energies (16 atoms, 20 k-points, bands at 1 k-point): 2.8 min on 16 vCPUs (AMD EPYC).", "Together these used 63 vCPU-minutes."]}}